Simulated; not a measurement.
{"formula": "YRh3In2", "space_group": "P-3m1", "property": "orbital make-up of the electronic states", "method": {"name": "r²SCAN, with Löwdin's projections of the states", "program": "our DFT code", "known_error": "In our tests on 61 crystals, our DFT code and VASP agreed within 0.05 eV on a centre and 1 point on a share nine times in ten, but another choice of orbitals often changes a share by 10 to 60% of itself, and typically moves a centre by 0.1 eV, or by 0.3 for an early metal's d and 0.7 for a metal's p."}, "notes": ["Our DFT code projects the states on free atoms' orbitals, made orthogonal by Löwdin's method, and our own script averages over energy, so counts and shares are approximate.", "A shell's centre is the mean energy of the middle 80% of its filled states, over all its element's atoms, and its marks are the means around their 10% and 90% points. Its count includes its share of the bonds, so a formally empty shell has one too.", "Energies are from the Fermi level, and states are counted down to −12 eV, or −17 for Y 4d, In 5s and In 5p. A shell may have gaps between its marks, so its centre is a mean and needn't be a level. Weight in a distant band can pull a mark far out, and the centre too.", "Densities of states are of both spins, and are converged to about 5%, except beside narrow peaks and in dips. Those at the Fermi level are averaged over about 0.1 eV, so beside a steep edge they take in its tail.", "The rest of the states lies in shells that aren't named, such as most elements' outer s, or in no orbital, as between the atoms. Most metals' empty p shells aren't projected on, so their neighbours' counts and shares take in part of that weight.", "The d shell of Y is wide enough to take in part of the neighbours' states, so its weight in the filled states and at the Fermi level can be too high.", "These states are calculated without spin–orbit coupling, which would split In 5p."], "structure": {"cell": {"a": 4.618, "c": 11.343}, "sites": [["Y", "2d", "1/3", "2/3", 0.1697], ["Rh", "2c", 0, 0, 0.2607], ["Rh", "2d", "1/3", "2/3", 0.4233], ["Rh", "2d", "1/3", "2/3", 0.9165], ["In", "1a", 0, 0, 0], ["In", "1b", 0, 0, 0.5], ["In", "2d", "1/3", "2/3", 0.6658]], "relaxed_in": "r²SCAN", "starting_structure": "a calculated one from the Alexandria database"}, "values": {"filled_shells": {"Y 4d": {"electrons_per_atom": 2.1, "centre_eV": -3.09, "lower_mark_eV": -6.0, "upper_mark_eV": -1.0}, "Rh 4d": {"electrons_per_atom": 8.5, "centre_eV": -2.56, "lower_mark_eV": -4.1, "upper_mark_eV": -1.4}, "In 5s": {"electrons_per_atom": 1.0, "centre_eV": -6.7, "lower_mark_eV": -8.4, "upper_mark_eV": -2.9}, "In 5p": {"electrons_per_atom": 2.0, "centre_eV": -3.59, "lower_mark_eV": -6.5, "upper_mark_eV": -1.1}}, "states_at_the_fermi_level_per_eV_per_atom": 0.3, "mean_states_per_eV_per_atom_in_ranges_from_the_fermi_level": {"−1.5 to 0 eV": 0.44, "−0.3 to 0 eV": 0.2, "0 to 0.3 eV": 0.69, "0 to 1.5 eV": 0.49}, "shares_at_the_fermi_level_percent": {"Rh 4d": 54, "In 5p": 24, "Y 4d": 12, "In 5s": 1, "the rest": 8}, "states_at_the_fermi_level_per_eV_per_atom_of_its_element": {"Y 4d": 0.22, "Rh 4d": 0.32, "In 5s": 0.013, "In 5p": 0.22}}, "ground_state": {"method": "r²SCAN", "program": "our DFT code", "energy_above_hull_meV_per_atom": 11, "magnetic_order": "none"}, "notes_on_the_results": {"notes": ["Within 1.5 eV of the Fermi level the density of states, per eV and atom and averaged over about 0.1 eV, is highest (1.34) at the lower end of that range. Within 1.5 eV of the Fermi level it is lowest (0.17) at −0.30 eV."]}, "run_times": {"this_property": ["Our DFT code, r²SCAN single point with density of states (12 atoms, 243 k-points, 1,734-point k-mesh for the density of states): 25 s on 16 vCPUs (AMD EPYC)."]}}